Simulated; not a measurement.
{"formula": "ErVO4", "space_group": "I4_1/amd", "property": "relaxed structure and ground state", "method": {"name": "MS2", "program": "VASP 6.6.1", "in_general": "The crystal is relaxed with density functional theory in VASP, a plane-wave PAW code, using MS2, a meta-GGA functional, with spin. DFT starts from a learned potential's guess (PET-MAD or PET-OMat) where that lies near the starting structure, and from the starting structure too where the guess goes far. A few collinear magnetic orders are tried wherever a moment survives, and the relaxation keeps the starting symmetry unless such an order lowers it. All this is at 0 K, for perfectly ordered crystals, without zero-point energy, spin–orbit coupling, a Hubbard U or long-range dispersion forces. VASP gives the energies, forces and stresses, and our own optimiser moves the atoms and the cell, with the stress corrected for the finite cutoff. In our tests, runs on one structure settled in states up to 0.17 eV per atom apart, and volumes were up to 8% too small.", "caveats": ["Holding 4f in the core can leave false steps in formation energy against La and Lu, which keep it in the valence. We haven't measured them in MS2. A frozen 4f shell overstates the lanthanides' contraction. In our r²SCAN tests against measured cells, insulators' volumes were typically 2% too large with Pr or Nd and 1 to 2% too small with Dy to Tm, against 0.5% too large with Y, La or Lu.", "Our PAW files hold the 4f electrons of Er in the core, as those of a trivalent ion, so its 4f moments and levels are left out unless a method treats that shell by name."]}, "notes": ["Er is calculated as trivalent, with its 4f electrons held in the core, so their moment and levels are left out.", "Holding 4f in the core can leave false steps in formation energy against La and Lu, which keep it in the valence. We haven't measured them in MS2. A frozen 4f shell overstates the lanthanides' contraction. In our r²SCAN tests against measured cells, insulators' volumes were typically 2% too large with Pr or Nd and 1 to 2% too small with Dy to Tm, against 0.5% too large with Y, La or Lu."], "values": {"volume_Å3_per_atom": 12.88, "density_g_per_cm3": 6.06, "formation_energy_eV_per_atom": -3.107, "band_gap_eV": 3.23, "least_direct_gap_eV": 3.23, "magnetic_order_without_4f_moments": "none"}, "structure": {"origin_choice": 2, "cell": {"a": 7.052, "c": 6.218}, "sites": [["Er", "4a", 0, 0.75, 0.125], ["V", "4b", 0, 0.25, 0.375], ["O", "16h", 0, 0.064, 0.1993]], "relaxed_in": "MS2", "starting_structure": "a measured one from the Crystallography Open Database", "before_relaxation": {"space_group": "I4_1/amd", "origin_choice": 2, "cell": {"a": 7.098, "c": 6.272}, "sites": [["Er", "4a", 0, 0.75, 0.125], ["V", "4b", 0, 0.25, 0.375], ["O", "16h", 0, 0.063, 0.2]]}}, "measured": ["Measured at an unlisted temperature: a = 7.098 Å and c = 6.272 Å (Baglio and Sovers, Journal of Solid State Chemistry 3, 458, 1971; COD 1527109). The relaxed volume is 2.1% smaller. In the measured cell, the relaxed fractional coordinates put every atom within 0.01 Å of its measured place."], "notes_on_the_results": {"notes": ["Relaxed ErVO₄: space group I4_1/amd, 12 atoms in the primitive cell, 12.88 Å³ per atom, 6.06 g/cm³", "Neighbours: Er has 8 O (4 at 2.26 and 4 at 2.41 Å) [distorted ErO₈ triangular dodecahedron]. V has 4 O at 1.71 Å [VO₄ tetrahedron, angles 100 to 114°]. O has 1 V at 1.71 Å and 2 Er at 2.26 and 2.41 Å. The shortest Er–V distance is 3.11 Å, Er–Er 3.85 Å and V–V 3.85 Å.", "Formation energy: −3.107 eV per atom, from hcp Er (space group P6_3/mmc), bcc V (space group Im-3m) and O₂ molecules.", "Magnetism: no moments survive from a start with parallel spins. Er's 4f moment is left out, since its 4f electrons are held in the core.", "Band gap (MS2): 3.23 eV, direct, at Γ."]}, "run_times": {"this_calculation": ["The learned potential PET-OMat, first guess at the structure, which DFT may not use (12 atoms): 9 s on 4 vCPUs (AMD EPYC).", "VASP, MS2 single point, 2 runs (12 atoms): 5.1 min (5×5×5 k-mesh) and 5.8 min (3×3×3 k-mesh, spin-polarised, light settings) on 4 vCPUs (AMD EPYC).", "The learned potential PET-OMat, finite-difference Hessian to precondition DFT's relaxation (12 atoms): 6 s on 4 vCPUs (AMD EPYC).", "VASP, MS2 relaxation (12 atoms, 3×3×3 k-mesh, 3 steps): 3.0 min on 16 vCPUs (Intel Xeon).", "VASP, MS2 single point with band energies (12 atoms, 4×4×4 k-mesh, bands at 79 k-points): 7.5 min on 16 vCPUs (AMD EPYC).", "Together these used 3.5 vCPU-hours."]}}